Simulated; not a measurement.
{"formula": "CsTmS2", "space_group": "R-3m", "property": "point defect", "of": {"defect": "Cs vacancy"}, "method": {"name": "r²SCAN+rVV10 supercell at one k-point, searched from several starting structures in PBEsol, corrected for its size, and set against HSE06's band edges", "program": "VASP 6.6.1, with our DFT code for the band edges and the permittivity, and pydefect 0.10.1 for the correction", "known_error": "This sort of defect wasn't checked systematically, but donors' levels deeper than 0.1 eV were 0.4 eV from measured ones on average, and anion vacancies' 0.6 eV, and localised holes were up to 0.8 eV too deep; formation energies were 0.5 eV off for Schottky and Frenkel pairs, nearly all in halides, and a like calculation of neutral oxygen vacancies was 0.8 eV off."}, "notes": ["Charges from +1 to −1 were calculated, in a supercell of 48 atoms whose images lie 11.5 Å apart. There, at one mean-value k-point, away from Γ, VASP relaxed five defect structures with PBEsol, and then, with r²SCAN+rVV10, the best at each charge that the defect held. A relaxation stops, often at its first step in the second functional, once it is predicted to gain under 4 meV more in the first or 8 meV in the second, and that gain is counted. One that runs out of steps may have up to 50 meV left. The size correction (after Kumagai and Oba) uses a static permittivity of 8.8 to 12.7 by axis.", "The remaining notes are on the crystal's structure and ground state.", "Tm is calculated as trivalent, with its 4f electrons held in the core, so their moment and levels are left out. Its PAW file is pslibrary's, regenerated with an added f projector that was set by agreement with VASP.", "Tm's empty 4f level may really lie below the conduction band, and narrow the gap.", "The gap in r²SCAN+rVV10 is usually too narrow, unless a real 4f level lies inside it."], "caution": "Some of these results are doubtful; see the notes after them.", "values": {"host_band_gap_eV": 3.0, "stable_charges": [0, -1], "further_charges_may_be_stable": true, "transition_levels": [{"charges": "0/-1", "above_valence_band_eV": 0.36, "below_conduction_band_eV": 2.64, "kind": "hole localised at the defect"}], "formation_energy_with_fermi_level_at_valence_band_top_eV": {"0": 1.05, "-1": 1.41}, "formation_energy_with_fermi_level_in_mid_gap_eV": -0.09, "growth_for_these_energies": {"favours_the_defect": "most", "chemical_potentials_from_elements_at_0_K_eV": {"Cs": -2.44}, "in_equilibrium_with": ["solid CsTm₃S₅ (structure by analogy)", "solid Cs₂S₅ from the Materials Project"]}, "opposite_growth": {"chemical_potentials_from_elements_at_0_K_eV": {"Cs": 0.0}, "in_equilibrium_with": ["elemental Cs"], "adds_to_formation_energy_eV": 2.45}, "unpaired_electrons": {"0": 1, "-1": 0}, "capture_of_a_carrier": {"charge_before": 0, "captures": "electron", "zero_phonon_line_eV": 2.64, "relaxation_energy_eV": 0.55, "mean_phonon_energy_meV": 24, "huang_rhys_factor": 23.2, "classical_barrier_to_nonradiative_capture_eV": 1.99, "emission_peak_if_radiative_eV": 2.09, "emission_width_at_300_K_eV": 0.41}}, "structure": {"cell": {"a": 3.995, "c": 23.999}, "sites": [["Cs", "3a", 0, 0, 0], ["Tm", "3b", 0, 0, 0.5], ["S", "6c", 0, 0, 0.2269]], "relaxed_in": "r²SCAN+rVV10", "starting_structure": "a calculated one from the Materials Project"}, "ground_state": {"method": "r²SCAN+rVV10", "program": "our DFT code", "energy_above_hull_meV_per_atom": 0, "magnetic_order_without_4f_moments": "none"}, "notes_on_the_results": {"notes": ["Aligned by the mean electrostatic potential, HSE06's valence-band top lies 0.37 eV below r²SCAN+rVV10's, and its conduction-band bottom 0.23 eV above r²SCAN+rVV10's, whose gap is 2.40 eV with the supercell's settings. The 4f electrons of Tm are held in the core, so any band edge, level or trapping that they would bring is left out. Unless it is said below, a deep level stays put while those edges move, so its depth changes by that edge's shift.", "At the level (0/−1) the hole is localised on a pair of S that were 3.68 Å apart. Its energy is taken from the orbital that it empties, in the distorted cell with that orbital filled, since r²SCAN would spread it out, and moves with the valence-band top from r²SCAN to HSE06. It isn't known whether the defect can turn positive, since no starting structure put a second hole into the first one's distortion.", "At a charge of −1, its 6 nearest S (at first 3.44 Å away) move by under 0.05 Å on average, and its 6 nearest Cs (at first 4.00 Å away) move about 0.15 Å inwards. At a charge of 0 the defect has the localised hole. It is shared by two S, which close from 3.68 to 3.39 Å and hold 36% and 25% of its orbital.", "At a charge of 0 the defect can capture an electron from the conduction-band bottom, which frees 2.64 eV. The atoms then move, by 3.5 amu^½ Å in mass-weighted distance, and give 0.55 eV to phonons, so the emission peaks at 2.09 eV. Of that relaxation, 0.21 eV is the correction for the cell's size, mostly for the ions' polarisation beyond it. The motion and its forces are only those within the cell. By the forces that set off that motion, the phonons' mean energy is 24 meV, and so the Huang–Rhys factor is 23. That makes the band 0.27 eV wide at half its height in the cold, and 0.41 eV at 300 K. The two states' parabolas cross 2.0 eV up, which is the classical barrier to capture without light. Any error in HSE06's gap passes into these energies. Stiff modes rule the phonons' mean energy, so the Huang–Rhys factor is a lower bound. In our tests in GaN, this method's emission peaks were 0.15 to 0.9 eV too low.", "With the Fermi level less than 1.59 eV below the conduction-band bottom its energy is below zero, so it would form until it had pushed the Fermi level back.", "HSE06 often makes so wide a gap too narrow, by a few tenths of an eV or, in the widest, by over 2 eV, so levels may lie further from one edge or both than is given, and one just inside the true gap may be missed. The edges' error also passes into the formation energies of charged states, and of those with a shallow or localised carrier.", "Another form of this crystal is 2 meV per atom lower, so this one may be unstable to a distortion that this supercell can't hold."]}, "run_times": {"this_property": ["Our DFT code, r²SCAN single point, 2 runs (4 atoms): 5 s (100 k-points) and 6 s (392 k-points) on 4 vCPUs (AMD EPYC).", "Our DFT code, r²SCAN single point with band energies, 3 runs (4 atoms): from 6 s (100 k-points, bands at 13 k-points) to 7 s (100 k-points, bands at 60 k-points) on 4 vCPUs (AMD EPYC), summing to 19 s.", "Our DFT code, HSE06 single point with band energies (4 atoms, 100 k-points, bands at 1 k-point): 16 s on 16 vCPUs (AMD EPYC).", "Our DFT code, r²SCAN DFPT Γ-point phonons, permittivity and Born charges with their ground state (4 atoms, 100 k-points, 240-point k-mesh for the field's response in a reduced basis, 1,600-point k-mesh for the sum of the electric susceptibility): 3.3 min on 4 vCPUs (AMD EPYC).", "pydefect, finite-size charge corrections, 8 runs: 2 to 3 s each on 4 vCPUs (AMD EPYC), summing to 17 s.", "Its runs, timed or not, include those on the perfect crystal, and any on an element, but not those behind its hull of competing phases."]}}